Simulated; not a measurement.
{"formula": "MgV(CO3)2", "space_group": "R-3", "property": "magnetic ordering temperature, exchange couplings and magnons", "method": {"name": "r²SCAN+U (U = 1 eV on V) fit to collinear orders' energies, with a classical Monte Carlo", "program": "The DFT code and UppASD 6.0.2", "known_error": "On oxides and fluorides with a U it was mostly too low, and came within a quarter of the measured ordering temperature for 7 of 9 in our first test but only 1 of 11 in a second, where it gave 0.1 to 2 times the measured one, and it was far too high for a ferromagnetic iodide."}, "notes": ["These values belong to the calculated collinear order, which may well not be the real one, and another order would have others.", "The couplings are from the energies of collinear orders, with the relaxed crystal held. 20 runs were made, in cells of up to 40 atoms. The k-meshes have 24 to 60 points.", "The model leaves out anisotropy, which can hold a collinear order against a small gain.", "The Curie–Weiss temperature is much rougher than an ordering temperature, and can have the wrong sign where couplings compete.", "A coupling's neighbours are the number of such pairs that an atom of its first site has, on average.", "With the same couplings, quantum spins S would have mean-field and Curie–Weiss temperatures (S + 1)/S times as large as these classical ones.", "With a U the couplings and magnons may still be too strong. Classical spins order too low, which can hide that in the temperature.", "The remaining notes are on the crystal's structure and ground state.", "In our tests on oxides, the gap in r²SCAN with a U missed measured ones by 0.5 eV on average, and was about as often too wide as too narrow.", "r²SCAN+U can choose the wrong magnetic order, or give one to a crystal that really has none."], "caution": "Some of these results are doubtful; see the notes after them.", "structure": {"cell": {"a": 4.689, "c": 15.048}, "sites": [["Mg", "3a", 0, 0, 0], ["V", "3b", 0, 0, 0.5], ["C", "6c", 0, 0, 0.2515], ["O", "18f", 0.0085, 0.2782, 0.7487]], "relaxed_in": "r²SCAN+U (U = 1 eV on V)", "starting_structure": "a calculated one from the Open Quantum Materials Database"}, "values": {"neel_temperature_K": null, "mean_field_temperature_K": null, "curie_weiss_temperature_K": -9.5, "model_keeps_the_order": false, "magnon_bandwidth_meV": null, "mean_spins_with_what_they_induce_μB": {"V": 3.0}, "chief_couplings": [{"pair": "V–V", "distance_Å": 4.69, "neighbours": 6, "spins": "67% opposed", "J_meV": -0.34}, {"pair": "V–V", "distance_Å": 5.7, "neighbours": 6, "spins": "67% opposed", "J_meV": -0.07}, {"pair": "V–V", "distance_Å": 7.38, "neighbours": 6, "spins": "parallel", "J_meV": 0.0}, {"pair": "V–V", "distance_Å": 8.12, "neighbours": 6, "spins": "67% opposed", "J_meV": 0.0}, {"pair": "V–V", "distance_Å": 8.74, "neighbours": 12, "spins": "67% opposed", "J_meV": 0.0}, {"pair": "V–V", "distance_Å": 9.38, "neighbours": 6, "spins": "parallel", "J_meV": 0.0}]}, "ground_state": {"method": "r²SCAN+U", "program": "dft", "energy_above_hull_meV_per_atom": 15, "magnetic_order": "antiferromagnetic"}, "notes_on_the_results": {"notes": ["They are fitted to E = −Σ J e·e over pairs of unit vectors, so a positive J favours parallel spins. There are 7 couplings, out to 9.4 Å, which take in those of longer bonds. The fit misses the energies by 0.00 meV per spin, where those energies span 1.6 meV per spin.", "All of one atom's couplings add up to: V +0.83 meV. In such a sum each counts as positive where it favours this order. In the model, parallel spins lie 1.6 meV per spin above this order, with the structure held.", "Cooled in UppASD, the model ends in a spiral or canted state, 0.11 meV per spin below this order. That gain is 20.3% of the cooled state's energy. In that state the V–V pairs at 4.69 Å that are parallel in this order have a mean cosine of −0.35, and the V–V pairs at 4.69 Å that are opposed in this order have a mean cosine of −0.56.", "In a classical Monte Carlo (UppASD) the cooled state orders at 1.3 K, against 4.0 K in mean field. Since that state isn't the collinear order that was calculated, neither of its temperatures is given as a value. Many other orders have almost the same energy, and the order in which the simulated sample began may only be frozen in, so the Monte Carlo's figure is an upper bound."]}, "run_times": {"this_property": ["r²SCAN+U single point, 18 runs (spin-polarised): from 8 s (20 atoms, 54 k-points) to 17 s (40 atoms, 30 k-points) on 16 vCPUs (AMD EPYC), summing to 3.6 min.", "r²SCAN+U single point, 2 runs (20 atoms, 50 k-points, spin-polarised): 10 s each on 4 vCPUs (AMD EPYC).", "UppASD, classical Heisenberg Monte Carlo temperature scan with the model's ground state (2 spins and 42 couplings per cell, supercells of some thousands of spins): 28 s on 16 vCPUs (Intel Xeon).", "Together these used 67 vCPU-minutes."]}}